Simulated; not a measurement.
{"formula": "Ca2Ni2Zn", "space_group": "C2/c", "property": "orbital make-up of the electronic states", "method": {"name": "r²SCAN, with Löwdin's projections of the states", "program": "our DFT code", "known_error": "In our tests on 61 crystals, our DFT code and VASP agreed within 0.05 eV on a centre and 1 point on a share nine times in ten, but another choice of orbitals often changes a share by 10 to 60% of itself, and typically moves a centre by 0.1 eV, or by 0.3 for an early metal's d and 0.7 for a metal's p."}, "notes": ["Our DFT code projects the states on free atoms' orbitals, made orthogonal by Löwdin's method, and our own script averages over energy, so counts and shares are approximate.", "A shell's centre is the mean energy of the middle 80% of its filled states, over all its element's atoms, and its marks are the means around their 10% and 90% points. Its count includes its share of the bonds, so a formally empty shell has one too.", "In our tests against measurement (in arXiv:1505.05245 and arXiv:2007.11150), r²SCAN put the d states of Zn and Cd 1.6 to 3.2 eV too high.", "Energies are from the Fermi level, and states are counted down to −12 eV, or −17 for Zn 3d. A shell may have gaps between its marks, so its centre is a mean and needn't be a level. Weight in a distant band can pull a mark far out, and the centre too.", "Densities of states are of both spins, and are converged to about 5%, except beside narrow peaks and in dips. Those at the Fermi level are averaged over about 0.1 eV, so beside a steep edge they take in its tail.", "The empty d shell of Ca is projected on for the shares, and not for the counts.", "The d shell of Ca is wide enough to take in part of the neighbours' states, so its weight at the Fermi level can be too high."], "caution": "Some of these results are doubtful; see the notes after them.", "structure": {"cell": {"a": 9.271, "b": 5.524, "c": 7.607, "beta": 102.6}, "sites": [["Ca", "8f", 0.1486, 0.1372, 0.1471], ["Ni", "8f", 0.1367, 0.3598, 0.5054], ["Zn", "4e", 0, 0.6099, 0.25]], "relaxed_in": "r²SCAN", "starting_structure": "a calculated one from the Alexandria database"}, "values": {"filled_shells": {"Ni 3d": {"electrons_per_atom": 9.1, "centre_eV": -1.51, "lower_mark_eV": -2.2, "upper_mark_eV": -0.8}, "Zn 3d": {"electrons_per_atom": 10.0, "centre_eV": -7.16, "lower_mark_eV": -7.3, "upper_mark_eV": -7.1}}, "states_at_the_fermi_level_per_eV_per_atom": 0.47, "mean_states_per_eV_per_atom_in_ranges_from_the_fermi_level": {"−1.5 to 0 eV": 1.53, "−0.3 to 0 eV": 0.45, "0 to 0.3 eV": 0.42, "0 to 1.5 eV": 0.58}, "shares_at_the_fermi_level_percent": {"Ni 3d": 33, "Ca 3d": 24, "the rest": 43}, "states_at_the_fermi_level_per_eV_per_atom_of_its_element": {"Ca 3d": 0.28, "Ni 3d": 0.39, "Zn 3d": 0.01}}, "ground_state": {"method": "r²SCAN", "program": "our DFT code", "energy_above_hull_meV_per_atom": 6, "magnetic_order": "none"}, "notes_on_the_results": {"notes": ["Within 1.5 eV of the Fermi level the density of states, per eV and atom and averaged over about 0.1 eV, is highest (4.03) at −1.30 eV. It stays above half of that from −2.12 to −1.12 eV, which reaches beyond those 1.5 eV. Within 1.5 eV of the Fermi level it is lowest (0.41) at +0.20 eV.", "The rest of the states lies in shells that aren't named, such as most elements' outer s, or in no orbital, as between the atoms. At the Fermi level it is so large that the named shells are a poor description. Most metals' empty p shells aren't projected on, so their neighbours' counts and shares take in part of that weight.", "The remaining notes are on the crystal's structure and ground state.", "The crystal lies 6 meV per atom above another structure of this formula, one from OQMD in space group Immm."]}, "run_times": {"this_property": ["Our DFT code, r²SCAN single point with density of states, 2 runs (10 atoms, 320 k-points, 1,764-point k-mesh for the density of states): 51 to 82 s each on 16 vCPUs (Intel Xeon).", "Of these, the runs added for the analysis of the shells (methods run: r²SCAN) used 22 vCPU-minutes.", "Of these, the runs added for the analysis of the Fermi level (methods run: r²SCAN) used 14 vCPU-minutes.", "A calculation may also rest on runs that weren't added for it."]}}